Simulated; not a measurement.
{"formula": "La2Rh3Ir2B4", "space_group": "Fmmm", "property": "plasma frequency and Fermi velocity", "method": {"name": "r²SCAN", "program": "The DFT code and BoltzTraP2 26.3.1", "known_error": "In our tests on 28 metals, its plasma frequencies missed the measured ones by 13% in the median and were mostly too high, most of all in the magnets Fe and FeSn, at 1.7 and 2.6 times the measured."}, "notes": ["BoltzTraP2 interpolated the bands from 636 irreducible k-points. The sums over the Fermi surface are at 300 K, without spin–orbit coupling. The plasma frequency is Drude's, unscreened. All electrons are taken to have one mean free path λ, which isn't calculated. Correlations that make electrons heavier are left out."], "values": {"plasma_frequency_eV": 2.7, "rms_fermi_velocity_1e5_m_per_s": 3.43, "resistivity_times_mean_free_path_1e-16_ohm_m2": 24.7, "lowest_plasma_frequency_eV": 1.91, "highest_plasma_frequency_eV": 3.67, "resistivity_times_mean_free_path_along_best_axis_1e-16_ohm_m2": 14.6, "resistivity_times_mean_free_path_along_worst_axis_1e-16_ohm_m2": 39.7}, "structure": {"cell": {"a": 5.522, "b": 10.118, "c": 11.323}, "sites": [["La", "8i", 0, 0, 0.3587], ["Rh", "4a", 0, 0, 0], ["Rh", "8e", 0.25, 0.25, 0], ["Ir", "8f", 0.25, 0.25, 0.25], ["B", "16m", 0, 0.1612, 0.1308]], "relaxed_in": "r²SCAN", "starting_structure": "a calculated one, made by putting other elements into a structure from the Materials Project or the Crystallography Open Database and relaxing it with the learned potential PET-OMat"}, "ground_state": {"method": "r²SCAN", "program": "dft", "energy_above_hull_meV_per_atom": 2, "magnetic_order": "none"}, "notes_on_the_results": {"notes": ["The plasma frequency is 3.67 eV along b, 2.17 along a and 1.91 along c, with a root mean square of 2.70. On their own k-mesh, these sums have 0.34 states per eV and atom at the Fermi level.", "The resistivity times λ is 14.6 × 10⁻¹⁶ Ω m² along b, 36.2 along a and 39.7 along c, with a harmonic mean of 24.7."]}, "run_times": {"this_property": ["r²SCAN single point with band energies, 5 runs (11 atoms, 7×7×7 k-mesh): from 11 s (bands at 99 k-points) to 19 s (bands at 636 k-points) on 16 vCPUs (AMD EPYC), summing to 79 s.", "BoltzTraP2, band interpolation and Boltzmann transport, 3 runs (11 atoms, 6 bands): from 4 s (99 irreducible k-points) to 5 s (636 irreducible k-points) on 4 vCPUs (AMD EPYC), summing to 13 s.", "Together these used 22 vCPU-minutes."]}}